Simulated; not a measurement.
{"material": "amorphous H₄₃Si₃₀N₁₇O₁₀ at 2.040 g/cm³", "nominal_atomic_percent": {"H": 43.0, "N": 17.0, "O": 10.0, "Si": 30.0}, "how_its_cells_were_made": "Learned potentials (NEPs) cooled 6 melts of about 142 atoms (starting temperature 3100 to 3500 K) at 6.7 to 7.7 K/ps, at the stated density. Of several coolings of each, the amorphous one of lowest energy was annealed by the learned potential PET-MAD. The amorphous ones were 6 from the NEP fitted to PBEsol. VASP, in r²SCAN+rVV10 without spin, then relaxed each glass's atoms at 0 K. Springs hindered gas molecules from forming while it was hot, and O from bonding to C or H. The density is an input. So fast a quench leaves far more dangling bonds than a real film has, and the composition may really crystallise or unmix.", "remarks": ["Some of these results are doubtful; see the notes after them."], "cell": "Number 5 of 5. One cell's values scatter about the glass's.", "atoms_in_the_cell": {"H": 62, "N": 24, "O": 14, "Si": 43}, "structure": {"method": "A learned potential's quench, last relaxed in r²SCAN+rVV10 by our DFT code.", "cubic_cell_side_angstrom": 11.421, "positions_angstrom": {"H": [[8.0, 3.75, 11.37], [10.16, 9.77, 9.94], [9.52, 2.48, 1.52], [5.69, 11.21, 5.97], [10.5, 7.27, 6.62], [2.96, 9.71, 9.24], [10.78, 1.52, 10.08], [5.46, 0.82, 10.31], [10.92, 8.68, 7.99], [4.89, 9.26, 7.53], [1.79, 3.82, 1.27], [3.99, 9.75, 5.95], [1.81, 10.69, 11.25], [6.01, 3.54, 4.18], [0.61, 1.89, 0.8], [2.97, 0.63, 9.2], [3.44, 7.3, 7.72], [10.53, 7.52, 11.22], [10.59, 0.1, 2.02], [6.68, 6.22, 10.07], [9.57, 7.58, 2.6], [10.4, 3.94, 9.25], [4.56, 9.76, 10.61], [11.36, 11.1, 3.7], [11.01, 9.49, 0.81], [9.64, 11.32, 11.29], [3.18, 4.9, 6.53], [2.25, 4.62, 3.45], [1.52, 1.1, 10.24], [2.83, 2.6, 7.56], [5.89, 4.11, 10.08], [7.34, 3.95, 6.11], [3.64, 7.59, 10.02], [4.7, 10.96, 8.4], [6.58, 10.78, 0.22], [1.31, 5.77, 0.62], [1.55, 10.39, 2.22], [7.21, 9.64, 9.28], [7.69, 0.81, 1.77], [11.23, 6.7, 9.39], [4.73, 7.12, 6.18], [10.8, 4.17, 0.37], [4.58, 5.75, 8.91], [6.3, 2.07, 5.66], [6.08, 6.08, 4.76], [8.84, 9.47, 4.41], [3.0, 2.19, 0.31], [5.21, 1.46, 2.53], [8.14, 1.47, 10.21], [9.11, 4.84, 1.92], [5.92, 2.61, 0.39], [8.03, 5.39, 3.43], [9.51, 0.78, 3.46], [9.37, 5.52, 10.32], [8.06, 2.56, 4.16], [4.17, 5.07, 4.58], [7.31, 3.2, 2.24], [5.04, 3.39, 7.14], [0.86, 8.68, 10.08], [11.07, 7.94, 4.43], [6.73, 4.91, 8.27], [2.84, 11.02, 7.11]], "N": [[9.54, 0.46, 8.21], [3.57, 11.41, 3.98], [8.31, 0.46, 5.73], [8.59, 9.42, 7.01], [0.92, 5.0, 7.89], [0.39, 2.21, 7.86], [6.36, 8.9, 5.27], [1.6, 6.84, 5.9], [6.8, 0.87, 8.03], [1.42, 0.98, 5.44], [1.32, 3.64, 10.27], [10.36, 2.47, 5.31], [11.27, 3.86, 2.94], [0.69, 10.93, 8.75], [6.1, 5.21, 1.02], [1.0, 3.84, 5.51], [8.56, 9.79, 1.68], [3.03, 8.64, 0.98], [4.11, 8.66, 3.62], [6.99, 7.8, 2.95], [1.63, 9.55, 4.87], [6.0, 10.45, 2.76], [3.63, 4.91, 11.2], [8.12, 7.2, 0.47]], "O": [[1.74, 7.47, 3.16], [8.43, 3.0, 8.22], [3.87, 6.34, 2.13], [8.96, 5.42, 7.3], [4.29, 3.81, 2.36], [10.12, 5.3, 4.92], [8.38, 7.14, 5.27], [3.76, 2.58, 4.77], [3.77, 11.26, 1.29], [1.98, 2.06, 3.01], [10.78, 10.74, 6.07], [8.83, 7.72, 9.26], [6.75, 7.69, 7.64], [5.5, 7.74, 0.31]], "Si": [[6.87, 3.64, 0.9], [4.15, 2.8, 8.18], [0.58, 10.92, 5.01], [2.4, 10.85, 8.5], [7.85, 8.65, 8.4], [8.05, 8.87, 5.49], [5.84, 8.95, 3.6], [2.68, 1.42, 4.35], [11.12, 0.9, 8.77], [1.63, 2.21, 11.18], [7.28, 6.49, 4.02], [3.31, 9.84, 4.66], [0.48, 2.28, 6.15], [1.53, 3.59, 2.69], [7.2, 10.85, 1.57], [10.02, 10.55, 1.08], [5.25, 0.84, 8.84], [1.12, 7.88, 4.63], [6.59, 6.56, 0.08], [8.23, 1.46, 8.74], [1.2, 6.39, 8.94], [10.96, 3.93, 4.61], [4.51, 4.51, 9.72], [8.37, 8.1, 1.9], [4.64, 0.11, 2.64], [9.3, 6.96, 10.64], [0.36, 3.69, 8.81], [9.34, 10.97, 6.78], [2.47, 10.28, 1.07], [9.06, 1.57, 4.62], [5.52, 8.25, 6.68], [4.57, 3.77, 4.0], [2.08, 7.89, 7.41], [1.93, 5.2, 10.82], [7.8, 4.29, 7.48], [6.7, 0.8, 6.3], [4.16, 8.43, 11.11], [9.61, 6.25, 6.11], [4.41, 5.06, 1.31], [1.74, 5.17, 6.39], [10.14, 3.82, 1.63], [11.38, 9.42, 9.17], [3.17, 7.76, 2.46]]}}, "density": {"method": "It's an input.", "g_per_cm3": 2.04}, "pressure": {"method": "The static pressure at that density, in r²SCAN+rVV10 by our DFT code.", "known_error": "It was within 1.5 GPa of VASP's in 19 films. It depends on the quench, and isn't a prediction of a deposited film's stress.", "gpa": 2.2}, "thermal_conductivity": {"method": "Calculated by the harmonic theory of Allen and Feldman, in r²SCAN+rVV10 without spin, by our plane-wave PAW DFT code. That relaxed the cell's atoms again at its volume, to 0.003 eV/Å, and found its force constants by perturbation theory, at 500 eV and the k-point (¼, ¼, ¼). They were interpolated to 4×4×4 wavevectors, with the long-ranged forces of the Born charges. A mode's diffusivity sums its couplings to the others by the heat flux, and we gave that sum's delta function a Gaussian's standard deviation of 1.7 meV, which is four spacings of the lower half of the modes. The modes have Bose–Einstein statistics, and the structure is frozen at every temperature. Anharmonicity, the long free paths of sound waves, any electrons' heat and a film's interfaces are left out.", "known_error": "It failed its check, and can read far too low. For 17 films of silicon nitride, silicon and carbon at room temperature, it gave a median 0.7 of the measured value, and 0.4 to 1.0 for eight in ten. It told them apart no better than one constant does. Hydrogenated silicon came out at a third of the measured value, and a bulk diamond-like carbon at under a tenth. Three carbon films read 0.8 to 1.5 at room temperature, and 0.4 to 0.9 at 100 K.", "at_300_k_w_per_m_k": 0.563, "along_x_y_and_z_at_300_k_w_per_m_k": [0.566, 0.616, 0.507], "by_temperature_w_per_m_k": {"100 K": 0.291, "150 K": 0.387, "200 K": 0.457, "250 K": 0.515, "300 K": 0.563, "400 K": 0.635, "500 K": 0.684, "600 K": 0.716}}, "dielectric_response": {"method": "Perturbation theory in r²SCAN+rVV10 by our DFT code, on a shifted 2×2×2 mesh, with the ions' part from the harmonic modes at Γ. One soft mode can dominate that part in a cell.", "known_error": "These weren't checked against measurements, and defect levels in a quenched cell's gap can inflate them. In 16 cells the electronic constant was a median 7% above that of a method in VASP, and the static one 11%.", "electronic_dielectric_constant": 3.42, "static_dielectric_constant": 5.67, "mean_born_charges_e": {"H": -0.42, "N": -2.32, "O": -1.93, "Si": 2.54}}, "notes_on_the_results": {"remarks": ["At this density 1 of the 6 melts ended with a large hole, or with no network that runs through the cell in all three directions, and is left out.", "The cells together hold free molecules, which a real film might lose: 1 H4Si."]}, "run_times": ["r²SCAN+rVV10 relaxation, perturbation theory with a field and Allen–Feldman sums in our DFT code (143 atoms): 1,747 s on 16 vCPUs (AMD EPYC)."]}